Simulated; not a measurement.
{"material": "amorphous B₀.₉Al₀.₁O₁.₅ on Ge", "family": "amorphous insulators on silicon, germanium and other cubic channels", "design": {"channel": "Ge", "host": "B", "guest": "Al", "share": 0.1, "nitrogen": 0}, "what": "one cell of amorphous B₀.₉Al₀.₁O₁.₅", "formula": "Al5B47O78", "method": "Quenched from the melt with the learned potential PET-MAD, which also gave the vibrations, and relaxed with its cell in r²SCAN (our DFT code). The gap with vibrations is from one snapshot, so its difference from the gap at rest is noisy. A gap is at Γ. It passes over one filled level for every 20 anions, and up to as many empty ones that are spread over fewer than ten atoms. The optical permittivity is from r²SCAN in VASP.", "check_against_measurements": {"summary": "This method failed its check, against internal photoemission from one group on 12 channels and photoemission from seven groups on silicon. Between channels, a change in the insulator's conduction edge over the channel's valence edge was 0.68 eV off (root mean square), where 0.5 was allowed and predicting no change gives 0.70. A change of insulator was 0.69 eV off for electrons, against 0.64, and 0.87 for holes, against 0.92. Without silica, both were about twice as far off as predicting no change. Against internal photoemission, the conduction edges of insulators other than silica lay 0.5 eV too low on silicon, on average, and 0.5 eV too high on germanium. Barriers for holes were 0.7 eV too high on average, and Al₂O₃'s and HfO₂'s on silicon 0.9 to 2.3 eV too high. Nine of the alloy channels weren't compared, SiGe among them. The channel's gap, which the barrier for electrons subtracts, is unchecked, as are the density, the permittivity and the bonds.", "properties": {}}, "caveats": ["By our own rule, a cell is partly crystallised if its cations' strongest Bragg peak is over half a perfect crystal's. Glassy ones have 0.15 to 0.4 of it, and some lie between.", "The hybrid's gaps of these glasses can miss those of real films by about 2 eV either way. Silica's is 9.9 eV against a measured 8.9 (Afanas'ev and Stesmans, 2000)."], "quench_ps": 13.8, "partly_crystallised": false, "density_g_cm3": 1.495, "optical_permittivity_zz": 1.894, "gap_ev": {"r2scan": 6.254, "hse06": 7.249, "dielectric_dependent_pbe0": 10.774, "dielectric_dependent_pbe0_with_vibrations": 10.334}, "cations": {"Al": {"anions_around": 4.0, "median_bond_angstrom": 1.718}, "B": {"anions_around": 2.957, "median_bond_angstrom": 1.367}}, "largest_force_left_ev_angstrom": 0.043, "structure_from_learned_potential": {"lattice_angstrom": [[12.598, 0.0, 0.0], [0.0, 12.598, 0.0], [0.0, 0.0, 12.598]], "sites_fractional": [["O", 0.9029, 0.8362, 0.3858], ["O", 0.3245, 0.6595, 0.5753], ["Al", 0.3662, 0.7363, 0.6791], ["O", 0.8318, 0.6096, 0.0574], ["O", 0.029, 0.8825, 0.035], ["B", 0.2677, 0.0722, 0.9154], ["O", 0.3117, 0.1588, 0.6437], ["O", 0.3885, 0.2702, 0.9624], ["O", 0.8762, 0.1331, 0.2084], ["B", 0.8892, 0.6632, 0.6393], ["O", 0.85, 0.092, 0.0285], ["B", 0.8372, 0.7524, 0.4044], ["O", 0.5288, 0.3791, 0.7117], ["B", 0.7107, 0.8659, 0.487], ["O", 0.2098, 0.8347, 0.3184], ["Al", 0.4102, 0.3979, 0.9988], ["O", 0.1351, 0.2872, 0.4268], ["B", 0.0534, 0.0098, 0.4278], ["B", 0.8523, 0.2471, 0.4744], ["O", 0.9676, 0.8024, 0.805], ["B", 0.6424, 0.4752, 0.5257], ["Al", 0.0456, 0.0979, 0.9457], ["B", 0.2378, 0.5976, 0.3071], ["B", 0.0906, 0.6036, 0.1853], ["O", 0.7188, 0.4058, 0.009], ["O", 0.7756, 0.9515, 0.4656], ["B", 0.7331, 0.3041, 0.9809], ["O", 0.9674, 0.0085, 0.8638], ["O", 0.1566, 0.556, 0.1051], ["B", 0.2584, 0.5126, 0.1371], ["B", 0.5843, 0.8, 0.6177], ["O", 0.211, 0.5735, 0.8764], ["O", 0.7795, 0.6059, 0.2388], ["O", 0.7725, 0.2758, 0.8817], ["O", 0.5345, 0.4365, 0.0313], ["O", 0.9881, 0.6221, 0.1631], ["O", 0.1075, 0.9397, 0.1997], ["O", 0.6231, 0.5562, 0.5956], ["B", 0.6945, 0.6345, 0.6261], ["B", 0.0878, 0.1988, 0.3882], ["B", 0.9253, 0.0281, 0.7624], ["B", 0.0541, 0.5656, 0.582], ["O", 0.5619, 0.5366, 0.8054], ["B", 0.5728, 0.0472, 0.9776], ["O", 0.1016, 0.9172, 0.4528], ["B", 0.8734, 0.9347, 0.4211], ["B", 0.8556, 0.1948, 0.6636], ["O", 0.7034, 0.4174, 0.7792], ["O", 0.8915, 0.771, 0.6357], ["O", 0.2776, 0.3169, 0.5446], ["O", 0.7155, 0.222, 0.0488], ["O", 0.9995, 0.6241, 0.9744], ["O", 0.3052, 0.452, 0.0665], ["O", 0.3835, 0.6212, 0.7845], ["B", 0.9154, 0.1793, 0.2992], ["B", 0.1686, 0.8401, 0.4195], ["O", 0.5854, 0.3832, 0.5304], ["O", 0.1238, 0.5269, 0.5267], ["O", 0.6599, 0.5523, 0.1077], ["O", 0.6816, 0.0469, 0.9778], ["O", 0.8222, 0.8508, 0.9672], ["O", 0.025, 0.2301, 0.941], ["B", 0.6353, 0.4642, 0.0499], ["O", 0.6608, 0.7303, 0.6572], ["B", 0.9394, 0.6198, 0.0623], ["B", 0.2679, 0.6813, 0.4882], ["B", 0.8414, 0.5776, 0.321], ["O", 0.2807, 0.8011, 0.7642], ["B", 0.2551, 0.1411, 0.7338], ["B", 0.0527, 0.9542, 0.1079], ["O", 0.9009, 0.1304, 0.7389], ["Al", 0.9511, 0.8724, 0.9211], ["O", 0.4844, 0.7964, 0.6511], ["O", 0.3003, 0.0816, 0.8106], ["O", 0.9084, 0.9465, 0.6941], ["O", 0.1983, 0.767, 0.4922], ["O", 0.1569, 0.1846, 0.7545], ["O", 0.3454, 0.0901, 0.9895], ["O", 0.6215, 0.8756, 0.5472], ["O", 0.8436, 0.206, 0.3744], ["B", 0.4318, 0.9059, 0.9849], ["O", 0.8356, 0.3519, 0.4901], ["B", 0.6021, 0.4426, 0.7608], ["B", 0.8065, 0.4338, 0.4255], ["B", 0.7455, 0.122, 0.0178], ["B", 0.757, 0.3218, 0.7857], ["O", 0.8763, 0.6525, 0.3905], ["O", 0.0688, 0.4106, 0.9548], ["O", 0.8754, 0.1813, 0.5584], ["O", 0.0517, 0.3355, 0.7846], ["O", 0.1117, 0.1016, 0.4312], ["B", 0.4192, 0.1688, 0.9694], ["B", 0.3077, 0.5609, 0.8488], ["O", 0.2871, 0.6266, 0.3958], ["B", 0.1779, 0.8577, 0.2189], ["O", 0.0167, 0.063, 0.0903], ["O", 0.9836, 0.6064, 0.6451], ["B", 0.3455, 0.2481, 0.5922], ["O", 0.946, 0.0156, 0.4125], ["O", 0.2462, 0.796, 0.9507], ["O", 0.7155, 0.4888, 0.4478], ["B", 0.5211, 0.3442, 0.608], ["B", 0.9262, 0.8385, 0.7143], ["O", 0.7996, 0.6046, 0.6331], ["B", 0.9123, 0.0987, 0.1152], ["O", 0.295, 0.539, 0.234], ["O", 0.1329, 0.6213, 0.2821], ["B", 0.049, 0.3241, 0.8961], ["O", 0.0998, 0.2945, 0.6096], ["O", 0.4518, 0.2661, 0.5854], ["B", 0.7585, 0.5882, 0.1348], ["O", 0.8663, 0.4723, 0.3442], ["B", 0.2771, 0.8231, 0.0514], ["O", 0.1702, 0.0433, 0.9442], ["B", 0.1709, 0.3004, 0.5285], ["O", 0.7382, 0.767, 0.4474], ["B", 0.459, 0.5459, 0.8177], ["O", 0.3723, 0.8724, 0.0701], ["O", 0.2146, 0.7975, 0.1362], ["B", 0.784, 0.8645, 0.0617], ["Al", 0.1065, 0.5395, 0.9634], ["O", 0.3869, 0.4817, 0.8763], ["O", 0.7905, 0.2764, 0.6942], ["O", 0.524, 0.1418, 0.9583], ["B", 0.1039, 0.2726, 0.7156], ["O", 0.7547, 0.8762, 0.154], ["O", 0.4012, 0.8804, 0.8838], ["O", 0.5262, 0.9541, 0.0012], ["O", 0.0199, 0.2062, 0.3039], ["B", 0.3069, 0.8269, 0.8633]]}, "structure_after_r2scan": {"lattice_angstrom": [[12.894, -0.411, 0.152], [-0.411, 13.022, 0.214], [0.152, 0.214, 12.524]], "sites_fractional": [["O", 0.9188, 0.8243, 0.3751], ["O", 0.3189, 0.676, 0.5721], ["Al", 0.3807, 0.7249, 0.6793], ["O", 0.8565, 0.6203, 0.0367], ["O", 0.0031, 0.8811, 0.0277], ["B", 0.251, 0.1008, 0.9118], ["O", 0.347, 0.2215, 0.6569], ["O", 0.3797, 0.2782, 0.9881], ["O", 0.8708, 0.1255, 0.2182], ["B", 0.9059, 0.693, 0.6378], ["O", 0.8219, 0.0868, 0.0456], ["B", 0.8496, 0.74, 0.3705], ["O", 0.5314, 0.3754, 0.6791], ["B", 0.7217, 0.8323, 0.4616], ["O", 0.1691, 0.812, 0.3081], ["Al", 0.417, 0.4038, 0.0048], ["O", 0.1087, 0.2736, 0.4337], ["B", 0.06, 0.999, 0.4314], ["B", 0.8768, 0.253, 0.4746], ["O", 0.9203, 0.8162, 0.8108], ["B", 0.6826, 0.4714, 0.5133], ["Al", 0.0275, 0.099, 0.9494], ["B", 0.2281, 0.5887, 0.3127], ["B", 0.0957, 0.5806, 0.1813], ["O", 0.7212, 0.401, 0.0006], ["O", 0.7851, 0.9207, 0.4493], ["B", 0.7274, 0.3008, 0.9785], ["O", 0.944, 0.0155, 0.8692], ["O", 0.1677, 0.5421, 0.1061], ["B", 0.2692, 0.5155, 0.1428], ["B", 0.6006, 0.769, 0.6047], ["O", 0.2293, 0.5618, 0.8795], ["O", 0.7919, 0.5502, 0.2061], ["O", 0.7549, 0.2692, 0.8779], ["O", 0.5441, 0.4404, 0.0157], ["O", 0.9982, 0.5958, 0.1506], ["O", 0.0769, 0.9251, 0.1956], ["O", 0.6622, 0.5449, 0.5854], ["B", 0.7242, 0.6284, 0.6173], ["B", 0.0847, 0.1822, 0.39], ["B", 0.9064, 0.039, 0.7667], ["B", 0.0657, 0.5887, 0.661], ["O", 0.5616, 0.5208, 0.7809], ["B", 0.5384, 0.059, 0.038], ["O", 0.1106, 0.9133, 0.452], ["B", 0.8855, 0.9139, 0.414], ["B", 0.8556, 0.2033, 0.667], ["O", 0.6924, 0.4033, 0.7708], ["O", 0.8917, 0.796, 0.6281], ["O", 0.262, 0.3164, 0.5211], ["O", 0.7127, 0.2266, 0.0569], ["O", 0.024, 0.602, 0.9614], ["O", 0.3265, 0.4665, 0.0761], ["O", 0.3915, 0.6016, 0.768], ["B", 0.9228, 0.1695, 0.3012], ["B", 0.153, 0.829, 0.4149], ["O", 0.6151, 0.3874, 0.5065], ["O", 0.1281, 0.5222, 0.6665], ["O", 0.6798, 0.5602, 0.0633], ["O", 0.6435, 0.0518, 0.0497], ["O", 0.7923, 0.8653, 0.9892], ["O", 0.0096, 0.2259, 0.9499], ["B", 0.6453, 0.4664, 0.0275], ["O", 0.6798, 0.7131, 0.6479], ["B", 0.9604, 0.6071, 0.0462], ["B", 0.2568, 0.6847, 0.4892], ["B", 0.8626, 0.5631, 0.2841], ["O", 0.3137, 0.7875, 0.774], ["B", 0.281, 0.2101, 0.7438], ["B", 0.0234, 0.9446, 0.106], ["O", 0.8865, 0.1381, 0.7468], ["Al", 0.9146, 0.8831, 0.9255], ["O", 0.5065, 0.7649, 0.6506], ["O", 0.2922, 0.1293, 0.8114], ["O", 0.8898, 0.9628, 0.6964], ["O", 0.1872, 0.7612, 0.4884], ["O", 0.2094, 0.2806, 0.767], ["O", 0.3213, 0.1027, 0.993], ["O", 0.6297, 0.8323, 0.5176], ["O", 0.8636, 0.2071, 0.3791], ["B", 0.3921, 0.9229, 0.0097], ["O", 0.8771, 0.3564, 0.481], ["B", 0.6002, 0.4318, 0.7389], ["B", 0.8497, 0.4361, 0.4167], ["B", 0.7233, 0.1238, 0.0508], ["B", 0.7473, 0.3161, 0.7801], ["O", 0.8851, 0.6554, 0.328], ["O", 0.0841, 0.3951, 0.961], ["O", 0.8861, 0.191, 0.5642], ["O", 0.0393, 0.3293, 0.7916], ["O", 0.1151, 0.0925, 0.4358], ["B", 0.4, 0.1791, 0.0002], ["B", 0.3195, 0.5462, 0.8435], ["O", 0.2646, 0.6176, 0.4067], ["B", 0.1365, 0.8412, 0.2112], ["O", 0.9898, 0.0497, 0.0894], ["O", 0.0059, 0.6649, 0.6543], ["B", 0.3485, 0.2879, 0.5703], ["O", 0.9547, 0.9978, 0.4188], ["O", 0.2385, 0.7822, 0.9494], ["O", 0.7643, 0.4872, 0.4446], ["B", 0.5298, 0.3611, 0.5708], ["B", 0.9022, 0.8581, 0.7143], ["O", 0.8298, 0.618, 0.6257], ["B", 0.8924, 0.0883, 0.1232], ["O", 0.2953, 0.5455, 0.2417], ["O", 0.126, 0.5954, 0.2824], ["B", 0.0456, 0.317, 0.9034], ["O", 0.0968, 0.2966, 0.6176], ["O", 0.4419, 0.3242, 0.5252], ["B", 0.7773, 0.5782, 0.1028], ["O", 0.9042, 0.4757, 0.3294], ["B", 0.2387, 0.8182, 0.0504], ["O", 0.1518, 0.0654, 0.9285], ["B", 0.1573, 0.2944, 0.5279], ["O", 0.7524, 0.7418, 0.4188], ["B", 0.4631, 0.5303, 0.8011], ["O", 0.3156, 0.8871, 0.0826], ["O", 0.1643, 0.7844, 0.1251], ["B", 0.7839, 0.8726, 0.0917], ["Al", 0.1243, 0.5213, 0.9639], ["O", 0.3933, 0.4709, 0.8719], ["O", 0.7911, 0.2799, 0.6903], ["O", 0.4997, 0.1531, 0.0212], ["B", 0.1166, 0.3061, 0.7242], ["O", 0.7874, 0.881, 0.1891], ["O", 0.385, 0.8976, 0.9045], ["O", 0.4803, 0.9696, 0.0459], ["O", 0.0284, 0.1784, 0.2983], ["B", 0.3121, 0.8225, 0.8725]]}, "run_times": ["r²SCAN and HSE06 on the channel's crystal in our DFT code (8 atoms): 44 s on 16 vCPUs (Intel Xeon).", "melt, quench and vibrations of the glass with PET-MAD, 6 runs (130 atoms): 1,109 to 1,446 s each on 4 vCPUs (Intel Xeon).", "r²SCAN relaxation of the glass in our DFT code, 6 runs (130 atoms): 233 to 2,054 s each on 16 vCPUs (AMD EPYC, Intel Xeon).", "levels of the glass in our DFT code, once with HSE06 and twice with dielectric-dependent PBE0, 6 runs (130 atoms): 219 to 491 s each on 16 vCPUs (AMD EPYC, Intel Xeon).", "melt and quench of the insulator on the channel with PET-MAD, 10 runs (264 atoms): 1,497 to 3,263 s each on 16 vCPUs (AMD EPYC).", "r²SCAN relaxation of the stack in our DFT code, 10 runs (264 atoms): 320 to 585 s each on 16 vCPUs (AMD EPYC, Intel Xeon)."]}